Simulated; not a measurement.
{"step": "dmap* → CH3N(CH3)CH2C(CH3)O* + H*", "abbreviations": {"dmap": "1-dimethylamino-2-propoxide, C5H12NO"}, "face": "Cu(111)", "about": "Part of a network of reactions for the thermal atomic layer deposition of Cu on itself. The slab was cut from the crystal at rev-vdW-DF2's lattice (a = 3.608 Å), and is 6.2 Å thick, with its lowest 50% of atoms held. In rev-vdW-DF2's tests of this slab with Cl, CO and an adatom, a finer k-mesh than the energies' moved an energy of adsorption by up to 0.02 eV (1.4%), a wider cell (where the site was the same) by 0.03 eV (2.2%), and more held layers by 0.04 eV (3.0%), where the percentages are of those energies' mean size.", "method": "Plane-wave PAW DFT in our DFT code. rev-vdW-DF2 made the structures and vibrations, from starts that learned potentials proposed, and r²SCAN+rVV10, optB88-vdW and RPBE are single points on those structures. optB88-vdW is close kin to rev-vdW-DF2, so their agreement shows little, and RPBE has no dispersion, so it binds large fragments too weakly. A star marks what is adsorbed. Each fragment is alone in its cell on a clean face, where a film that grows is crowded and rough. Energies are electronic, with no zero-point energy unless they say so. The slab is Cu64, with its lowest 32 atoms held, in a cell of 0.90 nm² by 25 Å, with a dipole correction. Its k-mesh is 2×2 shifted for structures and 4×4 shifted for energies, which are extrapolated from a Gaussian smearing of 0.2 eV. Each energy had a search for lower electronic states. rev-vdW-DF2's also tested for a magnet, and the other methods have spin only where it found one. Wavenumbers are with the slab held still, so by the reduced mass the stretch of a bond to one of its atoms is too low, by up to about half where that atom is much the lighter. Reactants and products are each at their lowest found, and apart, from runs that aren't among those timed here. Atoms count as bonded within 1.22 times the sum of their covalent radii plus 0.1 Å, and hollows of different stacking aren't told apart.", "search": "The learned potential PET-MAD began 18 scans and 40 guesses with the bonds half made, and refined the lowest, which it also tried at 24 other places. Another learned potential climbed from 32 copies of the lowest tops. DFT tried 3 of the lowest paths, and a lower one may exist. Moves between sites and conformers are taken to be faster than the step. One calculator jumped between all these structures, which is the likely cause of any warning on its trajectory's energy.", "known_errors": ["Against 15 barriers of small molecules on Ru, Rh, Ir and NiAl, derived from measurements (three are those of functionals that match molecular beams, one of them RPBE), the mean absolute error was 0.41 eV (46% of the mean size) in rev-vdW-DF2, 0.50 (55%) in r²SCAN+rVV10, 0.35 (39%) in optB88-vdW and 0.16 (18%) in RPBE. On average rev-vdW-DF2 put the 7 from the gas 0.56 eV (77%) too low, the 5 splittings on the surface 0.29 eV (31%) too low and the 3 recombinations 0.28 eV (22%) too high. In rev-vdW-DF2, 29 differences between them of over 0.2 eV (0.87 on average) were 58% off, and 86% had the right sign. So rev-vdW-DF2 missed our pass mark (0.2 eV and 25%, with differences under 50% off and 85% right in sign). RPBE met it. Trends between faces are barely tested. No measured case had a halogen, a precursor or a large ligand, or was on Mo or a silicide.", "A random 162 steps were searched again on PET-MAD alone, about three times as hard and from another seed. In rev-vdW-DF2 its top was over 0.1 eV lower (about 14% of a typical barrier) in 24, and that much higher in 11. Only 10 of the lower ones were converged saddles that lead to the products, and those were at most 0.5 eV lower.", "As a test of the program alone, VASP made r²SCAN+rVV10 single points on the same structures for 1099 steps of smaller fragments without spin. Its barriers differed from our DFT code's by a mean 0.004 eV (0.6% of their mean size), and by at most 0.03."], "outcome": "The top is a saddle that was converged on DFT's forces, with a negative curvature along its mode. DFT relaxations from its two sides gave the structures before and after it. Those could stop at 0.05 eV/Å, so either may be a shelf and no true minimum.", "top_above_the_reactants_eV": {"rev-vdW-DF2": 1.18, "r²SCAN+rVV10": 1.28, "optB88-vdW": 1.22, "RPBE": 1.1, "range": "0.18 eV, 15% of their mean size (0.10 eV without RPBE)"}, "reaction_energy_eV": {"rev-vdW-DF2": 0.72, "r²SCAN+rVV10": 0.82, "optB88-vdW": 0.74, "RPBE": 0.42, "range": "0.40 eV, 59% of their mean size (0.10 eV without RPBE)", "signs": "agree"}, "rates": {"about": "By transition-state theory, at kT/h over the highest in free energy of the top and the two sides, with no tunnelling, diffusion or count of equivalent paths. Where two fragments meet, a constant is per site, and is to be multiplied by both coverages. The adsorbate's atoms vibrate harmonically on a rigid slab, with imaginary modes and those under 50 cm⁻¹ raised to that, which understates the entropy of what is loosely bound.", "°C": [200, 300, 400], "forward": {"rev-vdW-DF2_zero_point_change_to_the_top_eV": -0.21, "rev-vdW-DF2_prefactor_over_the_top_at_300_°C_per_s": "2.0e+13", "log10_rate_constant_per_s": {"rev-vdW-DF2": [2.8, 4.7, 6.1], "r²SCAN+rVV10": [1.7, 3.8, 5.3], "optB88-vdW": [2.4, 4.4, 5.8], "RPBE": [3.7, 5.4, 6.7], "range": [2.0, 1.6, 1.4], "range_without_RPBE": [1.1, 0.9, 0.8]}}, "backward": {"rev-vdW-DF2_zero_point_change_to_the_top_eV": -0.01, "rev-vdW-DF2_prefactor_over_the_top_at_300_°C_per_s": "8.2e+11", "log10_rate_constant_per_s": {"rev-vdW-DF2": [7.1, 8.0, 8.6], "r²SCAN+rVV10": [7.2, 8.0, 8.6], "optB88-vdW": [7.0, 7.9, 8.5], "RPBE": [4.8, 6.1, 7.0], "range": [2.4, 1.9, 1.6], "range_without_RPBE": [0.2, 0.1, 0.1]}}}, "in_rev-vdW-DF2": {"apart": {"dmap*": "O to 3 Cu; N to 1 Cu", "CH3N(CH3)CH2C(CH3)O*": "no bond to the slab", "H*": "H to 3 Cu"}, "along_the_path": {"before": {"eV_against_the_top_on_the_structures_mesh": -0.58, "parting_C5–H6_Å": 1.14, "bonded": "O to 2 Cu; N to 1 Cu"}, "top": {"eV_against_the_top_on_the_structures_mesh": 0.0, "parting_C5–H6_Å": 1.68, "bonded": "H to 1 Cu; O to 1 Cu; N to 1 Cu"}, "after": {"eV_against_the_top_on_the_structures_mesh": -0.45, "parting_C5–H6_Å": 2.9, "bonded": "H to 3 Cu; O to 1 Cu"}}, "at_the_top": {"bonds_to_the_slab_Å": {"H6–Cu(s)": [1.69], "O7–Cu(s)": [2.04], "N11–Cu(s)": [2.26]}, "own_bonds_Å": {"C1–C5": 1.52, "C5–O7": 1.28, "C5–C8": 1.53, "C8–N11": 1.48, "N11–C12": 1.48, "N11–C16": 1.48}, "bader_charge_e": -0.44, "bader_charges_e": {"C1": 0.01, "C5": 0.79, "O7": -1.14, "C8": 0.29, "N11": -0.92, "C12": 0.28, "C16": 0.29}, "work_function_eV": {"clean": 5.02, "with_it": 3.72}, "d_band_centre_of_the_bonded_atoms_when_clean_eV": -2.44, "largest_move_of_a_slab_atom_Å": 0.21, "wavenumbers_cm-1": "711i 60 62 63 137 151 163 191 207 228 249 285 317 344 369 449 459 549 565 815 826 849 882 949 967 990 1012 1080 1116 1124 1156 1196 1221 1268 1323 1336 1377 1384 1396 1410 1418 1420 1428 1437 1443 1454 2807 2870 2876 2913 2967 2979 2983 2991 3004 3031 3051", "structure_Å": "C1 0.00 0.00 3.39; H2 0.45 0.99 3.57; H3 -0.97 0.13 2.90; H4 -0.16 -0.50 4.36; C5 0.89 -0.89 2.54; H6 0.95 0.19 1.25; O7 0.39 -1.95 2.04; C8 2.36 -0.87 3.00; H9 2.79 0.11 2.79; H10 2.33 -0.99 4.10; N11 3.25 -1.91 2.45; C12 2.89 -3.24 3.00; H13 2.93 -3.22 4.11; H14 3.62 -3.99 2.64; H15 1.89 -3.52 2.68; C16 4.62 -1.59 2.92; H17 5.32 -2.36 2.56; H18 4.93 -0.61 2.53; H19 4.66 -1.57 4.03; Cu(s) 2.06 0.20 -0.02; Cu(s) 0.77 -2.18 0.05; Cu(s) 3.34 -2.06 0.21"}}, "run_times": ["a search for a fragment's poses with the learned potential PET-MAD (83 atoms): 927 s on 16 vCPUs (Intel Xeon).", "a search for a step's saddles with the learned potential PET-MAD (83 atoms): 552 s on 16 vCPUs (AMD EPYC).", "rev-vdW-DF2 search for a saddle and its ends in our DFT code, with the learned potential PET-MAD choosing the steps (83 atoms): 1,537 s on 16 vCPUs (Intel Xeon).", "rev-vdW-DF2 relaxation of a slab in our DFT code (64 atoms): 33 s on 16 vCPUs (AMD EPYC).", "rev-vdW-DF2 single point on a slab in our DFT code, with a search for lower electronic states, 3 runs (64 to 83 atoms): 22 to 421 s each on 16 vCPUs (AMD EPYC).", "r²SCAN+rVV10 single point on a slab in our DFT code, with a search for lower electronic states, 2 runs (64 to 83 atoms): 210 to 311 s each on 16 vCPUs (AMD EPYC, Intel Xeon).", "optB88-vdW single point on a slab in our DFT code, with a search for lower electronic states, 2 runs (64 to 83 atoms): 73 to 109 s each on 16 vCPUs (Intel Xeon).", "RPBE single point on a slab in our DFT code, with a search for lower electronic states, 2 runs (64 to 83 atoms): 50 to 129 s each on 16 vCPUs (AMD EPYC, Intel Xeon).", "searches for saddles and their ends with a learned potential, and not DFT (83 atoms): 21 s on one shared H100.", "rev-vdW-DF2 force constants of an adsorbate by finite differences in our DFT code, 4 runs (83 atoms): 482 to 941 s each on 16 vCPUs (AMD EPYC, Intel Xeon)."]}